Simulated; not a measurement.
{"material": "amorphous Si₈₀Na₁₅Zn₅ oxide", "family": "silicate glasses and oxynitrides", "design": {"base": "Si", "second": "Na", "second_percent": 15, "third": "Zn", "third_percent": 5, "fourth": null, "fourth_percent": 0, "nitrogen": 0}, "nominal_atomic_percent": {"Na": 5.5, "O": 63.3, "Si": 29.36, "Zn": 1.83}, "method": "One cell of this glass, which learned potentials quenched from the melt and DFT then relaxed. One cell's values scatter about the glass's. Springs kept the hot anions from pairing. So fast a quench leaves more disorder than a real glass has, and the composition may really crystallise or unmix. VASP then calculated the cells in r²SCAN+rVV10 at one k-point, without spin. A cell counts as relaxed if no force is over 0.15 eV/Å. A learned potential proposes how the ions follow a strain or a field, and directions in which it slides are pinned. That can leave one cell's modulus a fifth too high. The moduli are Voigt's averages, an upper bound. Neighbours are counted within 1.32 times the cation's usual distance to its three nearest anions, and their means are over the cations. The mean bond length averages each kind of bond's median. The formation energy is from the elements' crystals and molecules, whose runs had their own cutoff and k-meshes, with no correction. The electrons' responses are plain r²SCAN's. The spectrum is of independent electrons on a finer mesh, with the empty bands raised by HSE06's shift. Tauc's line is fitted where α is 30,000 to 200,000 per cm, and no gap is given where it ends well below the cells' lowest transitions. The index is at 633 nm, from ε∞ in a finite field, with that spectrum's dispersion.", "check_against_measurements": {"summary": "Against measurements on dense films and bulk glasses of oxides and oxynitrides, this method's mean error, and its root-mean-square error in a change, were: density 1% low and 5% (45 cases); Young's modulus 18% low and 21% (29 cases); index 1% high and 3% (34 cases); dielectric constant κ 3% low and 37% (76 cases); Tauc gap 13% low and 23% (31 cases, and 1 with no value). Over amorphous materials of all sorts, they were 1% high and 2% for 50 bond lengths, and 1% high and 13% for 53 coordination numbers. No formation energy or thermal conductivity was compared.", "properties": {"density": {"bar": "met", "least_change_taken_as_resolved": "12%"}, "Young's modulus": {"bar": "missed, with an error in a change of 21% (23% among films), against a bar of 11% and 64% for predicting no change", "least_change_taken_as_resolved": "26%"}, "refractive index": {"bar": "missed, with an error in a change of 4.1% among films, against a bar of 3.5% and 19% for predicting no change", "least_change_taken_as_resolved": "7%"}, "dielectric constant κ": {"bar": "missed, with an error in a change of 37% (45% among films), against a bar of 15% and 90% for predicting no change", "least_change_taken_as_resolved": "45%"}, "Tauc gap": {"bar": "missed, with an error in a change of 23%, against a bar of 9% and 39% for predicting no change", "least_change_taken_as_resolved": "26%"}, "mean bond length": {"bar": "missed, with an error in a change of 2.7% among films, against a bar of 2% and 22% for predicting no change", "least_change_taken_as_resolved": "4%"}, "mean coordination number": {"bar": "missed, with an error in a change of 13% (15% among films), against a bar of 10% and 69% for predicting no change", "least_change_taken_as_resolved": "17%"}}}, "atoms_in_the_cell": {"Na": 6, "O": 65, "Si": 30, "Zn": 2}, "density_g_per_cm3": 2.313, "youngs_modulus_gpa": 48.446, "mean_coordination": 4.184, "mean_bond_length_angstrom": 1.799, "formation_energy_ev_per_atom": -2.855, "static_dielectric_constant": 4.562, "refractive_index": 1.471, "tauc_gap_ev": 6.249, "bulk_modulus_gpa": 22.885, "shear_modulus_gpa": 21.115, "electronic_dielectric_constant": 2.14, "hse06_gap_between_levels_at_gamma_ev": 5.049, "failures": [], "structure_from_the_learned_potential": {"cubic_cell_side_angstrom": 11.563, "positions_angstrom": {"Na": [[1.288, 5.178, 9.996], [11.49, 10.881, 0.352], [7.11, 7.454, 9.085], [10.662, 9.613, 9.387], [6.966, 10.689, 1.118], [4.458, 5.823, 3.339]], "O": [[3.575, 7.708, 7.709], [7.172, 6.388, 6.966], [6.03, 6.944, 4.853], [10.753, 5.81, 3.36], [2.037, 0.9, 11.539], [6.803, 8.319, 1.151], [3.762, 4.863, 10.032], [4.055, 1.168, 1.82], [7.09, 0.355, 3.198], [8.422, 7.024, 2.839], [3.439, 10.437, 10.863], [6.292, 4.836, 10.752], [3.065, 0.855, 9.151], [2.531, 5.39, 7.786], [5.221, 5.338, 7.812], [11.394, 2.343, 6.207], [11.044, 10.759, 2.95], [9.977, 2.059, 11.449], [8.471, 4.149, 0.595], [2.307, 1.46, 6.695], [6.209, 2.664, 2.394], [1.847, 3.058, 4.664], [6.198, 4.395, 5.5], [8.334, 0.182, 10.672], [8.579, 5.305, 9.772], [2.951, 9.781, 6.303], [9.703, 6.326, 7.749], [9.835, 1.37, 8.841], [1.935, 11.19, 2.271], [7.797, 2.578, 4.527], [0.049, 6.15, 0.862], [3.832, 3.089, 8.086], [6.998, 2.293, 6.986], [10.812, 3.76, 1.734], [4.078, 5.917, 5.745], [9.182, 7.241, 0.388], [8.852, 10.426, 4.412], [4.931, 8.202, 10.326], [8.789, 2.079, 2.192], [1.947, 7.373, 5.717], [5.446, 8.981, 6.396], [11.324, 8.751, 0.024], [6.079, 10.568, 10.559], [7.031, 0.099, 8.398], [8.647, 4.253, 6.442], [6.861, 11.511, 5.791], [10.973, 4.263, 8.96], [1.038, 0.549, 4.623], [1.693, 2.225, 2.155], [4.476, 10.059, 8.544], [4.559, 3.269, 0.414], [7.852, 2.742, 10.067], [8.235, 9.413, 9.331], [9.187, 6.57, 5.275], [6.387, 9.535, 4.04], [4.544, 5.852, 0.89], [3.93, 8.46, 4.269], [1.437, 9.501, 4.17], [0.933, 10.838, 9.796], [4.808, 0.868, 7.118], [10.419, 8.372, 3.841], [1.48, 4.789, 2.641], [10.891, 6.631, 10.033], [8.943, 9.466, 1.947], [3.794, 3.578, 2.937]], "Si": [[8.301, 7.978, 1.524], [6.419, 0.786, 7.109], [2.461, 0.951, 1.506], [10.066, 5.555, 9.131], [4.684, 2.665, 1.9], [7.288, 10.835, 4.422], [5.74, 5.809, 6.216], [4.104, 9.184, 7.29], [9.028, 1.583, 10.17], [3.486, 1.538, 7.772], [2.527, 8.785, 5.081], [2.288, 11.463, 10.226], [9.818, 9.762, 3.292], [11.538, 5.154, 2.126], [3.901, 4.646, 8.405], [8.663, 5.885, 6.607], [4.772, 4.735, 11.323], [1.193, 1.862, 5.599], [2.961, 6.564, 6.724], [9.533, 3.024, 1.105], [2.165, 3.41, 3.144], [4.714, 9.769, 10.132], [7.474, 1.944, 3.1], [7.476, 10.738, 9.662], [7.398, 3.374, 5.875], [10.781, 7.305, 11.543], [0.987, 10.93, 3.56], [5.486, 8.454, 4.857], [9.697, 6.919, 3.828], [7.787, 4.231, 10.679]], "Zn": [[10.728, 2.69, 7.884], [5.383, 7.436, 0.38]]}}, "structure_relaxed_by_dft": {"cubic_cell_side_angstrom": 11.558, "positions_angstrom": {"Na": [[1.333, 5.351, 9.936], [11.512, 10.888, 0.366], [7.09, 7.434, 9.101], [10.633, 9.613, 9.397], [6.982, 10.704, 1.104], [4.453, 5.824, 3.331]], "O": [[3.568, 7.696, 7.712], [7.165, 6.383, 6.971], [6.043, 6.919, 4.839], [10.744, 5.8, 3.357], [2.046, 0.876, 11.526], [6.786, 8.333, 1.151], [3.761, 4.88, 10.038], [4.068, 1.158, 1.814], [7.102, 0.351, 3.197], [8.413, 7.023, 2.832], [3.416, 10.397, 10.838], [6.292, 4.881, 10.766], [3.057, 0.824, 9.132], [2.528, 5.375, 7.781], [5.215, 5.328, 7.808], [11.384, 2.334, 6.209], [11.043, 10.755, 2.95], [9.957, 2.068, 11.434], [8.474, 4.168, 0.603], [2.32, 1.485, 6.676], [6.217, 2.659, 2.398], [1.829, 3.062, 4.642], [6.202, 4.375, 5.506], [8.312, 0.188, 10.676], [8.586, 5.292, 9.761], [2.963, 9.77, 6.295], [9.709, 6.329, 7.741], [9.785, 1.408, 8.824], [1.936, 11.186, 2.265], [7.807, 2.569, 4.536], [0.033, 6.165, 0.86], [3.836, 3.074, 8.122], [7.007, 2.271, 6.996], [10.825, 3.757, 1.722], [4.085, 5.916, 5.74], [9.164, 7.259, 0.379], [8.859, 10.422, 4.429], [4.929, 8.175, 10.312], [8.799, 2.086, 2.196], [1.95, 7.364, 5.71], [5.453, 8.945, 6.391], [11.321, 8.767, 0.042], [6.063, 10.555, 10.566], [7.026, 0.069, 8.397], [8.647, 4.243, 6.467], [6.844, 11.491, 5.789], [11.0, 4.285, 8.961], [1.05, 0.549, 4.617], [1.708, 2.233, 2.124], [4.494, 10.044, 8.533], [4.581, 3.268, 0.408], [7.802, 2.745, 10.095], [8.227, 9.385, 9.368], [9.165, 6.552, 5.268], [6.397, 9.52, 4.033], [4.52, 5.852, 0.913], [3.942, 8.449, 4.256], [1.448, 9.494, 4.16], [0.908, 10.832, 9.787], [4.808, 0.862, 7.118], [10.41, 8.362, 3.844], [1.49, 4.801, 2.621], [10.875, 6.66, 10.028], [8.931, 9.473, 1.956], [3.8, 3.573, 2.932]], "Si": [[8.286, 7.989, 1.525], [6.418, 0.768, 7.111], [2.471, 0.946, 1.496], [10.071, 5.565, 9.128], [4.694, 2.658, 1.897], [7.291, 10.824, 4.422], [5.743, 5.794, 6.212], [4.113, 9.166, 7.284], [8.994, 1.594, 10.168], [3.485, 1.532, 7.768], [2.536, 8.773, 5.07], [2.277, 11.44, 10.21], [9.817, 9.759, 3.299], [11.537, 5.158, 2.118], [3.901, 4.634, 8.413], [8.658, 5.88, 6.611], [4.767, 4.748, 11.332], [1.19, 1.868, 5.588], [2.961, 6.552, 6.719], [9.534, 3.032, 1.104], [2.166, 3.415, 3.125], [4.707, 9.746, 10.123], [7.485, 1.943, 3.105], [7.464, 10.721, 9.673], [7.403, 3.358, 5.888], [10.764, 7.324, 11.543], [0.993, 10.924, 3.557], [5.499, 8.432, 4.846], [9.685, 6.909, 3.826], [7.776, 4.246, 10.689]], "Zn": [[10.71, 2.719, 7.873], [5.358, 7.444, 0.4]]}}, "run_times": ["melt and quench on the learned potential PET-MAD-S 1.6 (with VASP's single points, to correct its pressure), 6 runs (97 to 103 atoms): 7,587 to 8,446 s each on 4 vCPUs (AMD EPYC).", "r²SCAN+rVV10 relaxation in VASP, 6 runs (97 to 103 atoms): 461 to 1,259 s each on 16 vCPUs (AMD EPYC, Intel Xeon).", "r²SCAN response to a field in VASP, 4 runs (97 to 103 atoms): 1,362 to 1,969 s each on 16 vCPUs (AMD EPYC, Intel Xeon).", "r²SCAN+rVV10 force constants in VASP, 4 runs (97 to 103 atoms): 1,179 to 1,460 s each on 16 vCPUs (AMD EPYC, Intel Xeon).", "r²SCAN+rVV10 elastic constants in VASP, 6 runs (97 to 103 atoms): 1,541 to 2,116 s each on 16 vCPUs (AMD EPYC, Intel Xeon).", "HSE06 levels in VASP, 4 runs (97 to 103 atoms): 175 to 893 s each on 16 vCPUs (AMD EPYC, Intel Xeon).", "r²SCAN optical spectrum in VASP, 4 runs (97 to 103 atoms): 430 to 889 s each on 16 vCPUs (AMD EPYC, Intel Xeon).", "r²SCAN response to a field in VASP (again, by damped steps, as the Born charges had missed their sum rule), 2 runs (97 to 100 atoms): 1,471 to 1,617 s each on 16 vCPUs (AMD EPYC, Intel Xeon)."]}